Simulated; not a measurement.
{"formula": "DyPtSb", "space_group": "F-43m", "property": "electronic permittivity and Born charges", "method": {"name": "HSE06 perturbation theory, with the ions held, on the structure from r²SCAN", "program": "our DFT code", "known_error": "In our tests of HSE06 on 19 crystals without moments, the electronic permittivity was typically 2% from the measured one, and at worst 35% too low, but no tested crystal had 4f in the core."}, "notes": ["The indices and the reflectance, at normal incidence, hold well below the gap and above the vibrations, and the polarisability is by Clausius and Mossotti's relation.", "The structure's stability wasn't tested in HSE06.", "The remaining notes are on the crystal's structure and ground state.", "Dy is calculated as trivalent, with its 4f electrons held in the core, so their moment and levels are left out. Its PAW file is pslibrary's, regenerated with an added f projector that was set by agreement with VASP.", "The ground state's band edges weren't searched for again with spin–orbit coupling, so its gap with that may be too wide. The ground state's two gaps alone don't show whether spin–orbit coupling has inverted the bands.", "With spin–orbit coupling a gap in r²SCAN is usually too narrow, unless the bands are inverted, so it needn't be nearer the real one than the gap without.", "The ground state's values with spin–orbit coupling are our DFT code's without it, plus the changes that VASP finds in r²SCAN, since our DFT code can't add it with our PAW files that hold 4f electrons in the core."], "caution": "Some of these results are doubtful; see the notes after them.", "values": {"electronic_permittivity": 15.7, "refractive_index": 3.97, "principal_refractive_indices": [3.967, 3.967, 3.967], "birefringence": 0.0, "reflectance_below_the_gap": 0.357, "electronic_polarisability_Å3_per_formula_unit": 14.0, "electronic_permittivity_tensor": [[15.7, 0, 0], [0, 15.7, 0], [0, 0, 15.7]], "born_charges_e": [{"site": "Dy", "mean": 1.9}, {"site": "Pt", "mean": -1.95}, {"site": "Sb", "mean": 0.05}]}, "structure": {"cell": {"a": 6.568}, "sites": [["Dy", "4a", 0, 0, 0], ["Pt", "4c", 0.25, 0.25, 0.25], ["Sb", "4b", 0.5, 0.5, 0.5]], "relaxed_in": "r²SCAN", "starting_structure": "a calculated one from the Materials Project"}, "ground_state": {"method": "r²SCAN", "program": "our DFT code", "energy_above_hull_meV_per_atom": 0, "magnetic_order_without_4f_moments": "none"}, "notes_on_the_results": {"notes": ["Where the gap without exact exchange is narrow or closed, as it is here, HSE06's electronic permittivity can be far off.", "Spin–orbit coupling more than halves the gap in r²SCAN, so these values, which leave it out, may be far off.", "The remaining notes are on the crystal's structure and ground state.", "Without spin–orbit coupling, a narrow gap in r²SCAN of a compound of Sb, Te, Hg or Tl can be too wide as well as too narrow."]}, "run_times": {"this_property": ["Our DFT code, HSE06 single point (3 atoms, 5×5×5 k-mesh): 17 s on 16 vCPUs (AMD EPYC).", "Our DFT code, HSE06 DFPT permittivity and Born charges with their ground state (3 atoms, 5×5×5 k-mesh, 8×8×8 non-uniform k-mesh for the field's response in a reduced basis, 3×3×3 k-mesh for the exact exchange in that response): 1.7 min on 16 vCPUs (AMD EPYC).", "Together these used 31 vCPU-minutes."]}}